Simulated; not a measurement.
{"formula": "SrYMgIn", "space_group": "F-43m", "property": "relaxed structure and formation energy", "method": {"name": "r²SCAN", "program": "dft", "known_error": "On alloys and other crystals with few anions or none in our tests, it missed measured formation enthalpies by 0.05 eV per atom and volumes by 1.5% on average. Its competing phases and elements may have used any of our builds. Put on one zero, their energies agreed within 0.13 meV per atom in nine of ten, but about one magnetic run in fifty ended in another state."}, "notes": ["A learned potential took the relaxation's first steps, and DFT finished it. No distortion of lower symmetry was looked for, except any that an order of spins or orbitals brings, so the crystal may be unstable against one.", "The hull is built from a list of measured and predicted phases of these elements, in the same method. Most of those were relaxed by a learned potential and then loosely by DFT, which in a few left the potential's cell as it was.", "In our tests the cohesive energies of 22 transition metals missed by 0.4 eV per atom on average, and a compound carries its elements' errors in proportion.", "The states at the Fermi level are averaged over about 0.1 eV.", "Our list of phases has no other structure of this formula, so none was compared."], "values": {"formation_energy_eV_per_atom": -0.311, "energy_above_hull_meV_per_atom": 89, "cohesive_energy_eV_per_atom": 2.82, "band_gap_eV": 0.0, "states_at_fermi_level_per_eV_per_atom": 0.54, "unenhanced_sommerfeld_coefficient_mJ_per_K2_per_mol_of_atoms": 1.27, "density_g_per_cm3": 4.36, "volume_Å3_per_atom": 30.04, "magnetic_order": "none", "dimensions_of_bonding": 3, "is_polar": false, "nearest_neighbours_Å": {"Sr–Mg": 3.39, "Y–In": 3.39}, "neighbours": {"Sr": "4 Mg at 3.39 Å, 4 In at 3.39 Å and 6 Y at 3.92 Å", "Y": "4 In at 3.39 Å, 4 Mg at 3.39 Å and 6 Sr at 3.92 Å", "Mg": "4 Sr at 3.39 Å and 4 Y at 3.39 Å", "In": "4 Y at 3.39 Å and 4 Sr at 3.39 Å"}, "shortest_distances_of_other_pairs_Å": {"Mg–In": 3.92}, "lowest_mixture_of_other_formulas": [{"formula": "Y3In2", "space_group": "I4/mcm", "share_of_atoms": 0.309, "formation_energy_eV_per_atom": -0.592, "structure_is_by_analogy": true}, {"formula": "SrMg2", "space_group": "P6_3/mmc", "share_of_atoms": 0.278, "formation_energy_eV_per_atom": -0.111, "structure_is_from": "the Materials Project"}, {"formula": "Sr28In11", "space_group": "Imm2", "share_of_atoms": 0.219, "formation_energy_eV_per_atom": -0.388, "structure_is_from": "the Materials Project"}, {"formula": "YMgIn", "space_group": "P-62m", "share_of_atoms": 0.194, "formation_energy_eV_per_atom": -0.524, "structure_is_from": "the Materials Project"}], "energy_above_that_mixture_meV_per_atom": 89}, "structure": {"cell": {"a": 7.833}, "sites": [["Sr", "4a", 0, 0, 0], ["Y", "4b", 0.5, 0.5, 0.5], ["Mg", "4c", 0.25, 0.25, 0.25], ["In", "4d", 0.75, 0.75, 0.75]], "relaxed_in": "r²SCAN", "before_relaxation": {"source": "a calculated one from the Alexandria database", "space_group": "F-43m", "cell": {"a": 7.842}, "sites": [["Sr", "4a", 0, 0, 0], ["Y", "4b", 0.5, 0.5, 0.5], ["Mg", "4c", 0.25, 0.25, 0.25], ["In", "4d", 0.75, 0.75, 0.75]]}}, "notes_on_the_results": {"notes": ["The formation energy is relative to fcc Sr (ferromagnetic in r²SCAN, unlike the real metal; the moments lower that metal by about 8 meV per Sr atom), hcp Y (ferromagnetic in r²SCAN, unlike the real metal; the moments lower that metal by about 40 meV per Y atom), hcp Mg and tetragonal In.", "No lower state came from starting with parallel or opposed spins. The first, coarse run had moments, which died in the relaxation."]}, "run_times": {"relaxation_and_ground_state": ["The learned potential PET-MAD, first guess at the structure, which DFT may not use (4 atoms): 21 s on 4 vCPUs (AMD EPYC).", "r²SCAN single point, 8 runs: from 4 s (4 atoms, 7×7×7 k-mesh, light settings) to 20 s (8 atoms, 256 k-points, spin-polarised, light settings) on 4 vCPUs (Intel Xeon), summing to 83 s.", "r²SCAN relaxation, 3 runs (4 atoms): from 11 s (7×7×7 k-mesh, spin-polarised, 2 steps) to 22 s (12×12×12 k-mesh, 4 steps) on 4 vCPUs (Intel Xeon), summing to 49 s.", "r²SCAN single point with band energies (4 atoms, 7×7×7 k-mesh, bands at 72 k-points): 14 s on 4 vCPUs (Intel Xeon).", "Together these used 11 vCPU-minutes."]}}